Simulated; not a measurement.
{"material": "amorphous SiO₂/largely crystalline HfO₂ with an oxide layer of 50% In and 50% Sc", "family": "dipole layers between amorphous silica and largely crystalline hafnia", "design": {"dopant": "In", "codopant": "Sc", "share": 50}, "added_cations_1e14_per_cm2": {"In": 3.63, "Sc": 3.63}, "method": "Learned potentials made this structure. NEP89 quenched the two films, and PET-MAD relaxed them, and then, with every mass set to 25 u, melted the middle of the stack at 5000 K, held it at 3200 K for 4.5 ps, cooled it to 1400 K in 9 ps and then to 100 K, and relaxed it. r²SCAN at 500 eV (PAW, Γ point, dipole correction) then relaxed it for up to 12 steps, towards 0.12 eV/Å. Atoms tagged 0 stayed where the potentials put them, and those tagged 2 moved as one body. The undoped stacks' and crystalline oxides' values were calculated beforehand in the DFT code, with the same PAW files. A threshold shift is the vacuum step of a blank, which is the same stack with a layer of HfO₂, less this stack's.", "check_against_measurements": "This method missed its check: for six elements, differences between mean shifts were 0.32 V off, where 0.25 was allowed and predicting no change gives 0.44. That supports a large change's direction, and not its size. The other quantities are unchecked. No measured shift was compared for In. Measured with Sc alone, in other stacks: −0.05 V for a whole film of its oxide, with fixed charge taken out (Adachi et al., ECS Transactions 11(4), 157, 2007).", "limits": "There is no silicon channel, gate metal or fixed charge, and the layer was put at the interface by hand. The potentials have no explicit long-range electrostatics. PET-MAD's energies favour large dipoles more than r²SCAN's do, so it probably exaggerates differences between layers. The slab's free faces can set its gap. The melt's height is fixed by an assumed volume for each oxide, which the added thickness mostly repeats.", "note": "This is one small glass. Its step scatters from glass to glass by 0.6 to 1.2 V, depending on the layer, so only the mean of many is a prediction. A state's shares are as the DFT code divides it among the atoms, and another division would give other shares.", "zero_of_the_shifts": "The blank only adds HfO₂ to HfO₂, which should shift nothing, yet its vacuum step lies 0.26 ± 0.05 V from that of the stack with no layer, for an unknown cause. So the zero of these shifts is unsure by about that much, and those from the blank were mostly more negative than the measured ones. This layer's mean shift is negative from the blank and positive from the stack with no layer, so the calculation doesn't show which way it moves a threshold.", "threshold_shift_of_all_cells_V": {"mean": -0.08, "standard_error": 0.066, "cells": 127, "mean_from_the_stack_with_no_layer": 0.192}, "r2SCAN": {"vacuum_step_hafnia_less_silica_eV": -1.633, "slab_gap_eV": 2.769, "highest_filled_state_shares": {"O": 0.93, "Si": 0.01, "Hf": 0.01, "Sc": 0.01, "In": 0.04}, "lowest_empty_state_shares": {"O": 0.47, "Si": 0.02, "Hf": 0.05, "Sc": 0.02, "In": 0.45}, "threshold_shift_V": 0.211, "largest_force_left_eV_per_angstrom": 0.37, "dopants": {"In": {"effective_coordination_number": 4.93, "oxygen_bond_angstrom": 2.129, "share_of_its_oxygens_on_Si": 0.26, "share_of_its_oxygens_on_Hf": 0.74}, "Sc": {"effective_coordination_number": 4.32, "oxygen_bond_angstrom": 2.047, "share_of_its_oxygens_on_Si": 0.29, "share_of_its_oxygens_on_Hf": 0.65}}, "Si_O_Si_bridges": 43, "oxygens_on_one_Si": 10, "O_O_bonds": 0}, "structure_from_the_learned_potentials": {"cell_angstrom": [10.5, 10.5, 29.0], "elements": "O O Si O O O O O O Si Si O Si Si Si O O O Si O O O Si O O O Si Si O O Si O O O Si O Si O O Si O O O O O Si O Si O Si Si O O Si Si Si O O O O O Si O O O O Si Si O O O O Hf Hf O Hf O O Hf O Hf O O Hf Hf O Hf O Hf O O O O O O Hf O O O O O Hf O Hf O O Hf Hf O O Hf O O O O O O O O O Hf O O O O Hf O O Hf Hf Hf O O Hf O Hf Hf O O O O O Hf O O O Sc In Sc In Sc In O O O O O Sc O O O O In O", "tags": "10000100011111010100010000011110100100011101110110011100100100010010101011121212111122212122221111112211112121212221212212112212111122222222112211111111111111111111", "positions_angstrom": [[5.332, 4.378, 10.235], [2.27, 1.735, 8.474], [4.449, 5.534, 6.277], [8.019, 7.15, 5.284], [8.524, 3.012, 6.508], [10.156, 5.385, 10.465], [5.318, 6.712, 5.536], [0.569, 9.319, 8.724], [6.514, 10.289, 7.774], [2.833, 0.779, 9.665], [2.556, 7.733, 11.984], [5.823, 8.494, 9.823], [6.439, 3.936, 11.345], [0.65, 1.631, 11.742], [6.81, 8.898, 8.592], [9.803, 0.239, 16.122], [5.598, 1.404, 5.911], [8.33, 9.051, 9.21], [6.651, 0.181, 6.176], [6.735, 7.722, 7.482], [9.37, 0.597, 7.928], [4.297, 1.23, 13.04], [8.494, 4.187, 7.621], [1.124, 5.967, 8.4], [9.398, 8.479, 6.975], [2.342, 7.92, 7.253], [1.857, 1.486, 6.886], [9.459, 3.921, 10.264], [4.17, 1.328, 10.362], [3.48, 6.445, 12.4], [8.86, 9.394, 16.117], [7.057, 4.287, 8.321], [3.513, 4.094, 13.193], [2.818, 5.676, 6.182], [5.484, 4.293, 8.666], [5.151, 3.106, 17.929], [4.62, 2.615, 6.409], [8.17, 0.663, 5.739], [8.886, 5.684, 7.205], [5.392, 8.796, 11.393], [1.416, 8.119, 13.132], [6.03, 7.828, 12.493], [1.88, 10.378, 6.654], [3.716, 8.802, 11.554], [7.972, 4.126, 10.893], [1.168, 5.824, 10.048], [4.791, 5.529, 7.872], [1.997, 4.228, 12.49], [5.927, 10.308, 11.608], [1.972, 9.331, 7.888], [1.638, 6.504, 6.933], [7.34, 9.633, 15.596], [10.198, 2.69, 10.975], [4.489, 5.426, 13.119], [9.27, 1.555, 6.604], [6.573, 7.714, 5.862], [1.688, 7.228, 10.674], [0.367, 1.914, 6.327], [4.869, 4.063, 5.677], [6.223, 2.39, 11.678], [4.868, 2.918, 8.011], [9.285, 6.987, 6.323], [3.149, 9.836, 8.88], [5.961, 4.962, 12.526], [9.59, 3.572, 8.649], [6.321, 9.27, 5.389], [5.117, 1.196, 11.693], [9.541, 9.507, 8.231], [1.642, 0.777, 10.778], [3.066, 2.214, 6.089], [2.015, 4.656, 10.903], [0.346, 6.641, 5.931], [4.922, 4.451, 19.586], [8.477, 4.425, 19.612], [10.24, 0.469, 19.941], [3.201, 0.757, 22.179], [6.737, 0.502, 20.129], [8.45, 9.848, 21.7], [4.924, 9.585, 19.604], [6.699, 7.443, 23.713], [10.083, 1.758, 17.704], [8.844, 8.568, 17.578], [10.15, 5.748, 20.087], [6.719, 1.907, 18.604], [10.2, 6.004, 22.19], [3.196, 4.63, 23.664], [8.454, 3.34, 23.286], [1.512, 0.942, 17.985], [4.952, 8.591, 23.284], [6.801, 8.538, 19.442], [1.452, 7.12, 21.898], [4.949, 1.875, 21.893], [4.951, 7.122, 21.895], [3.198, 9.881, 23.647], [10.292, 6.025, 15.942], [8.533, 9.725, 19.576], [8.518, 5.846, 18.116], [3.036, 3.168, 16.174], [1.604, 2.643, 12.682], [8.722, 6.222, 13.49], [10.199, 7.442, 23.713], [3.2, 6.004, 22.19], [3.238, 0.459, 19.971], [1.435, 4.366, 19.688], [5.151, 0.531, 18.162], [3.009, 3.237, 19.182], [6.7, 6.007, 22.187], [3.417, 1.785, 17.721], [10.204, 2.19, 23.706], [10.309, 3.212, 19.328], [8.45, 8.594, 23.285], [6.695, 3.262, 20.034], [8.455, 4.599, 21.707], [1.454, 1.874, 21.888], [1.446, 9.846, 21.7], [8.187, 3.217, 17.914], [6.703, 9.886, 23.656], [7.166, 6.75, 16.137], [4.956, 9.847, 21.701], [10.205, 4.632, 23.664], [1.489, 9.799, 19.471], [3.2, 2.187, 23.713], [6.69, 5.773, 19.963], [10.154, 8.446, 19.814], [4.946, 4.596, 21.707], [4.95, 3.34, 23.288], [6.716, 4.11, 15.721], [6.701, 4.633, 23.658], [10.433, 6.758, 14.093], [6.693, 7.019, 18.049], [10.291, 7.095, 18.346], [3.245, 5.656, 20.053], [8.449, 7.123, 21.896], [10.202, 0.755, 22.18], [6.7, 2.193, 23.709], [1.451, 8.59, 23.284], [6.7, 0.757, 22.181], [3.203, 7.44, 23.716], [10.2, 9.884, 23.655], [8.452, 1.874, 21.893], [3.079, 5.89, 16.301], [1.251, 5.611, 18.157], [1.453, 3.339, 23.286], [1.451, 4.595, 21.705], [5.1, 5.738, 17.991], [10.346, 3.257, 16.412], [4.86, 4.636, 16.219], [5.478, 9.948, 16.258], [3.13, 1.859, 14.402], [3.128, 7.065, 18.004], [8.432, 4.661, 16.319], [6.87, 6.826, 14.063], [9.69, 8.532, 14.958], [10.323, 0.64, 12.658], [4.972, 5.951, 14.552], [1.882, 0.518, 14.778], [1.097, 5.133, 13.501], [0.411, 10.114, 14.19], [3.259, 8.472, 19.594], [8.315, 0.684, 18.142], [4.21, 0.948, 15.931], [1.341, 8.362, 17.914], [1.429, 4.646, 16.177], [5.023, 8.381, 17.566]]}, "structure_after_r2SCAN": {"cell_angstrom": [10.5, 10.5, 29.0], "elements": "O O Si O O O O O O Si Si O Si Si Si O O O Si O O O Si O O O Si Si O O Si O O O Si O Si O O Si O O O O O Si O Si O Si Si O O Si Si Si O O O O O Si O O O O Si Si O O O O Hf Hf O Hf O O Hf O Hf O O Hf Hf O Hf O Hf O O O O O O Hf O O O O O Hf O Hf O O Hf Hf O O Hf O O O O O O O O O Hf O O O O Hf O O Hf Hf Hf O O Hf O Hf Hf O O O O O Hf O O O Sc In Sc In Sc In O O O O O Sc O O O O In O", "tags": "10000100011111010100010000011110100100011101110110011100100100010010101011121212111122212122221111112211112121212221212212112212111122222222112211111111111111111111", "positions_angstrom": [[5.353, 4.376, 10.236], [2.27, 1.735, 8.474], [4.449, 5.534, 6.277], [8.019, 7.15, 5.284], [8.524, 3.012, 6.508], [10.281, 5.426, 10.493], [5.318, 6.712, 5.536], [0.569, 9.319, 8.724], [6.514, 10.289, 7.774], [2.896, 0.784, 9.646], [2.743, 7.711, 11.897], [5.842, 8.429, 9.796], [6.569, 3.914, 11.231], [0.749, 1.664, 11.701], [6.81, 8.898, 8.592], [10.152, 0.143, 15.776], [5.598, 1.404, 5.911], [8.33, 9.054, 9.211], [6.651, 0.181, 6.176], [6.735, 7.722, 7.482], [9.37, 0.597, 7.928], [4.641, 1.305, 12.994], [8.494, 4.187, 7.621], [1.124, 5.967, 8.4], [9.398, 8.479, 6.975], [2.342, 7.92, 7.253], [1.857, 1.486, 6.886], [9.57, 3.97, 10.242], [4.263, 1.292, 10.327], [3.671, 6.42, 12.268], [9.1, 9.375, 15.843], [7.057, 4.287, 8.321], [3.732, 4.067, 13.051], [2.818, 5.676, 6.182], [5.484, 4.293, 8.666], [5.526, 2.996, 17.628], [4.62, 2.615, 6.409], [8.17, 0.663, 5.739], [8.886, 5.684, 7.205], [5.556, 8.774, 11.374], [1.563, 8.036, 13.006], [6.284, 7.823, 12.434], [1.88, 10.378, 6.654], [3.893, 8.817, 11.593], [8.089, 4.209, 10.834], [1.287, 5.831, 10.023], [4.791, 5.529, 7.872], [2.206, 4.19, 12.402], [6.112, 10.284, 11.502], [1.972, 9.331, 7.888], [1.638, 6.504, 6.933], [7.589, 9.768, 15.451], [10.351, 2.768, 10.938], [4.673, 5.413, 13.004], [9.27, 1.555, 6.604], [6.573, 7.714, 5.862], [1.887, 7.23, 10.576], [0.367, 1.914, 6.327], [4.869, 4.063, 5.677], [6.436, 2.35, 11.448], [4.868, 2.918, 8.011], [9.285, 6.987, 6.323], [3.149, 9.836, 8.88], [6.153, 4.93, 12.435], [9.59, 3.572, 8.649], [6.321, 9.27, 5.389], [5.314, 1.18, 11.582], [9.541, 9.507, 8.231], [1.728, 0.766, 10.771], [3.066, 2.214, 6.089], [2.15, 4.645, 10.826], [0.346, 6.641, 5.931], [5.343, 4.365, 19.279], [8.906, 4.37, 19.26], [10.661, 0.425, 19.699], [3.648, 0.731, 21.851], [7.174, 0.478, 19.803], [8.898, 9.822, 21.372], [5.378, 9.525, 19.293], [7.147, 7.418, 23.386], [10.458, 1.776, 17.298], [9.206, 8.53, 17.275], [10.571, 5.699, 19.764], [7.157, 1.85, 18.255], [10.648, 5.978, 21.862], [3.644, 4.604, 23.336], [8.901, 3.314, 22.959], [1.836, 0.915, 17.687], [5.399, 8.565, 22.956], [7.23, 8.496, 19.182], [1.899, 7.094, 21.57], [5.396, 1.849, 21.565], [5.398, 7.097, 21.568], [3.646, 9.855, 23.319], [10.79, 6.247, 15.864], [8.978, 9.692, 19.267], [8.926, 5.785, 17.787], [3.341, 3.064, 15.974], [1.773, 2.626, 12.618], [8.98, 5.722, 13.725], [10.646, 7.417, 23.385], [3.648, 5.978, 21.862], [3.684, 0.487, 19.559], [1.84, 4.305, 19.387], [5.624, 0.438, 17.835], [3.459, 3.213, 18.971], [7.147, 5.981, 21.859], [3.807, 1.654, 17.588], [10.652, 2.164, 23.379], [10.737, 3.167, 18.946], [8.898, 8.568, 22.957], [7.136, 3.216, 19.684], [8.903, 4.573, 21.379], [1.902, 1.848, 21.56], [1.893, 9.82, 21.372], [8.596, 3.169, 17.539], [7.15, 9.86, 23.328], [7.54, 6.746, 15.896], [5.403, 9.821, 21.373], [10.653, 4.606, 23.336], [1.866, 9.741, 19.146], [3.648, 2.161, 23.386], [7.147, 5.736, 19.666], [10.584, 8.418, 19.457], [5.394, 4.57, 21.38], [5.397, 3.314, 22.96], [6.99, 4.118, 15.406], [7.148, 4.607, 23.33], [10.634, 6.7, 13.982], [7.11, 6.954, 17.82], [10.711, 7.019, 17.982], [3.689, 5.653, 19.722], [8.896, 7.097, 21.568], [10.65, 0.729, 21.852], [7.148, 2.167, 23.382], [1.898, 8.564, 22.957], [7.148, 0.732, 21.854], [3.65, 7.414, 23.388], [10.647, 9.858, 23.327], [8.899, 1.848, 21.566], [3.477, 5.804, 16.12], [1.671, 5.543, 17.882], [1.901, 3.313, 22.958], [1.898, 4.569, 21.377], [5.556, 5.623, 17.709], [10.718, 3.27, 15.998], [5.13, 4.508, 15.998], [5.664, 9.795, 15.954], [3.307, 1.719, 14.281], [3.545, 7.004, 17.802], [8.707, 4.716, 15.87], [7.135, 6.643, 13.877], [9.738, 8.46, 14.593], [10.345, 0.707, 12.569], [5.2, 5.962, 14.401], [2.202, 0.211, 14.28], [1.377, 5.104, 13.464], [0.572, 9.997, 13.89], [3.658, 8.488, 19.36], [8.788, 0.654, 17.846], [4.286, 0.715, 15.794], [1.785, 8.309, 17.611], [1.817, 4.621, 15.88], [5.402, 8.266, 17.369]]}, "run_times": ["melt and quench of 2 cells with the learned potential PET-MAD, 64 runs (164 atoms): 2,557 to 7,213 s each on 4 vCPUs (AMD EPYC, Intel Xeon).", "r²SCAN relaxation, 128 runs (164 atoms): 101 to 719 s each on 16 vCPUs (AMD EPYC, Intel Xeon).", "HSE06 single point, 4 runs (164 atoms): 594 to 761 s each on 16 vCPUs (AMD EPYC, Intel Xeon)."]}